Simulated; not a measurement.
{"property": "hyperfine couplings of a paramagnetic defect, as ESR and ENDOR would see them", "host": "hafnon, HfSiO₄", "formula": "HfSiO4", "defect": "Si on a site of Hf next to Y on a site of Hf", "symbol": "Si_Hf–Y_Hf", "charge": -2, "spin_S": "1/2", "method": "Every coupling is calculated by DFT, and not measured, in the plane-wave PAW program VASP 6.6.1 (a patched build), with the tensors as in Szász, Hornos, Marsman and Gali (Phys. Rev. B 88, 075202). Each is under its method's name: the screened hybrid HSE06; DD-PBE0, an unscreened hybrid with a share of 1/ε∞ = 0.269 of exact exchange (with ε∞ from r²SCAN in our DFT code); the meta-GGA r²SCAN; or the GGA PBEsol. With less exact exchange a trapped carrier tends to spread further. The cell has 180 sites, on r²SCAN's lattice from our DFT code, with the Γ point alone, a cutoff of 400 eV and the PAW files Hf_sv, O, Si_GW and Y_sv. The starting structure and the spin came from an earlier search over sites, shapes and spins, in r²SCAN and HSE06 in our DFT code. HSE06 relaxed it at that spin, aiming at forces under 0.05 eV/Å. Each method was then made self-consistent at that one structure and spin, from HSE06's orbitals. The contact term includes VASP's perturbative term for the core's polarisation at O, which VASP finds with a GGA's potential in every method. It leaves out the frozen core's polarisation at Hf, Si and Y. No quadrupole coupling is given for Hf, as the field gradient there depends too much on the PAW file or on spin–orbit coupling. The calculation is scalar-relativistic, with no spin–orbit coupling, and so has no g shift and no orbital term. It has no vibrations either. Nuclear spins, moments and abundances are from EasySpin's table, after Stone (IAEA INDC(NDS)-0658 and 0650).", "lab_check": "For nuclei other than transition-metal guests' own, the method passed its check against 73 measured couplings of 45 centres: HSE06's median error in a coupling's size was 7%, with 65 within 30%. DD-PBE0's was 7%, r²SCAN's 10% and PBEsol's 19%. HSE06's median error in 16 measured quadrupole couplings' sizes was 8%, and 58 of 71 centres had the point group of their source's model. Signs weren't checked, and many of the measured values were read from abstracts or from others' tables. Another 8 measured centres have no finished calculation.", "known_error": "In tests in HSE06 on a few centres, the largest coupling of the atom with the most spin changed by up to 7% in a cell twice as large (5 centres, in SiC, AlN, Si₃N₄ and HfO₂), by up to 3% with a higher cutoff and finer grids (9 centres), and by under 1% when relaxed further (10). In the first two of those tests, weaker couplings changed by up to 11% and 6%. All of those were at the Γ point. For five more centres in smaller cells of InGaZnO₄, In₂O₃ and ZnO, three of them at a mean-value point, the higher cutoff and finer grids changed none by over 4%. In narrower gaps the spin reaches further, and the errors are larger: for Se⁺ in Si, in PBEsol, 512 sites on a mesh changed the nearest Si's coupling by about 20%, and a weaker one by over a factor of two. Each PAW file was tested on a few small radicals or free ions, against all-electron X2C in PySCF in the same functional, with the coupling's operator by our own code. Each isotope below has VASP's error in a for the worst test with s-like spin, and for the worst with pure p or d spin, whose a comes from polarisation alone, where there was such a test. Those errors are percentages of the all-electron HSE06 value, and a positive one lies on the side away from zero. With p or d spin, much of r²SCAN's and PBEsol's difference from HSE06 in a is this error in the core's treatment, so b and the atoms' spins compare the functionals more fairly. The field gradients weren't tested in that way. Quadrupole couplings of B, Zn, Ga, Ge and In may be somewhat off. Searching 61 defects again, with three times the random moves, found a lower state at 7 of their 183 stable charges (4%).", "definitions": "Couplings are for H = S·A·I, with the state's whole spin S, and include the sign of the isotope's magnetic moment. The isotropic part a is the contact term. The axial part b is half of the dipolar principal value of largest size, so an axial tensor has a + 2b along its axis and a − b across it. At g = 2, 28.0 MHz splits a line by 1 mT. Vzz is the electric field gradient's principal value of largest size, and η is |Vxx − Vyy|/|Vzz|. In the methods other than HSE06, b and Vzz are from the principal values whose axes lie nearest to HSE06's. An atom's spin is the net spin, in electrons, of all the space that is nearer to it than to any other atom, so a vacancy's is shared among its neighbours. The parts by angular momentum are those within its PAW sphere, which misses much of a diffuse orbital and can take in some of a neighbour's. Places are in Å from the defect's middle. They and the axes are in the Cartesian frame of the primitive cell below. A small v is a vacancy.", "structure_in_HSE06": {"in_words": "One Si lies 0.59 Å from an 8-fold site of Hf, with 3 O at 1.70 to 1.75 Å. One Y lies on an 8-fold site of Hf, with 8 O at 2.18 to 2.39 Å. Those two atoms are 3.20 Å apart.", "atoms_as_element_x_y_z_spin": ["Si 0.16 1.45 -0.67 0.63", "Y -0.16 -1.45 0.67 0.00", "O -0.03 -0.12 -1.31 0.04", "O -0.07 0.85 0.96 0.04", "O 1.87 1.74 -0.47 0.05", "O -0.15 -3.60 1.01 0.00", "O -2.33 -1.37 0.23 0.00", "O 2.03 -1.39 0.24 0.00", "O -1.41 -1.38 2.63 0.00", "O 1.10 -1.39 2.64 0.00", "O -0.16 -2.62 -1.37 0.00", "O 1.12 1.86 -2.88 0.04", "O -2.29 1.82 -0.50 0.06", "O -0.12 3.32 1.28 0.01", "O -0.13 4.10 -1.22 0.05", "Si -0.15 2.00 2.13 0.00", "O -1.49 1.87 -3.00 0.02"]}, "spin_on_all_atoms_by_element": {"HSE06": {"Hf": 0.01, "O": 0.34, "Si": 0.65, "Y": 0.0}, "DD-PBE0": {"Hf": 0.01, "O": 0.34, "Si": 0.65, "Y": 0.0}, "r²SCAN": {"Hf": 0.01, "O": 0.34, "Si": 0.65, "Y": 0.0}, "PBEsol": {"Hf": 0.01, "O": 0.37, "Si": 0.61, "Y": 0.0}}, "isotopes": {"²⁹Si": {"I": "1/2", "γ/2π_MHz/T": -8.465, "natural_abundance_percent": 4.6832, "tests_on_radicals": {"with s-like spin": {"all_electron_a_in_HSE06_MHz": -416, "VASP's_error_percent": {"HSE06": 1, "r²SCAN": -5, "PBEsol": 2}}, "with pure p spin": {"all_electron_a_in_HSE06_MHz": -145, "VASP's_error_percent": {"HSE06": 3, "r²SCAN": -15, "PBEsol": 8}}, "VASP's_error_in_b_in_HSE06_percent": -1}}, "⁸⁹Y": {"I": "1/2", "γ/2π_MHz/T": -2.095, "natural_abundance_percent": 100.0, "tests_on_radicals": {"with pure d spin": "none", "with s-like spin": {"all_electron_a_in_HSE06_MHz": -782, "VASP's_error_percent": {"HSE06": 3, "r²SCAN": 4, "PBEsol": 3}}, "VASP's_error_in_b_in_HSE06_percent": 8}}, "¹⁷O": {"I": "5/2", "γ/2π_MHz/T": -5.774, "Q_barn": -0.0256, "natural_abundance_percent": 0.038, "tests_on_radicals": {"with s-like spin": {"all_electron_a_in_HSE06_MHz": -275, "VASP's_error_percent": {"HSE06": 3, "r²SCAN": 15, "PBEsol": 6}}, "with pure p spin": {"all_electron_a_in_HSE06_MHz": -58.8, "VASP's_error_percent": {"HSE06": 5, "r²SCAN": 69, "PBEsol": 19}}, "VASP's_error_in_b_in_HSE06_percent": 2}}, "¹⁷⁷Hf": {"I": "7/2", "γ/2π_MHz/T": 1.728, "Q_barn": 3.37, "natural_abundance_percent": 18.6, "tests_on_radicals": {"with pure d spin": "none", "with s-like spin": {"all_electron_a_in_HSE06_MHz": 511, "VASP's_error_percent": {"HSE06": 10, "r²SCAN": 10, "PBEsol": 12}}, "VASP's_error_in_b_in_HSE06_percent": -7}}}, "about_the_shells": "No symmetry was imposed on the runs. The approximate point group has those of the crystal's operations that keep the nearby atoms within 0.07 Å (0.2 Å in a flexible network, if its bonds match), and the main spins and their couplings within 15%, in HSE06 or on a mesh if one was run. Spins and tensors are averaged over it, since the supercell and its k-point often have less symmetry than the defect. Where they split like nuclei by more than that, the group found is too low. A shell is the nuclei of one element that lie about as far from the defect's middle and whose principal values match within about 5% of the largest, by symmetry or by chance. Its values are their mean, and its place, neighbours and axis are those of one of them. Only the defect's own atoms, those with the most spin and the most strongly coupled are given, and none that lies nearly as close to the defect's image in the next cell. The values are for one frozen structure, whose spin can be gathered on fewer atoms than ESR finds. A real centre that hops or tunnels between like distortions shows their average, and one on another of the host's sites may differ.", "approximate_point_group": "C1", "shells": [{"nucleus": "²⁹Si", "count": 1, "role": "the defect's own and the one with the most spin in HSE06", "place_Å": "0.16 1.45 -0.67", "neighbours": "3 O at 1.70 to 1.75 Å", "spin_on_each_atom": {"HSE06": 0.627, "DD-PBE0": 0.629, "r²SCAN": 0.633, "PBEsol": 0.589}, "spin_in_its_sphere_in_HSE06": {"s": 0.257, "p": 0.157, "d": 0.003}, "isotropic_a_MHz": {"HSE06": -2459, "DD-PBE0": -2473, "r²SCAN": -2439, "PBEsol": -2336}, "axial_b_MHz": {"HSE06": -53.2, "DD-PBE0": -53.6, "r²SCAN": -53.3, "PBEsol": -47.2}, "principal_values_in_HSE06_MHz": [-2565, -2407, -2405], "axis_of_b_in_HSE06": "-0.49 0.78 -0.39"}, {"nucleus": "⁸⁹Y", "count": 1, "role": "the defect's own", "place_Å": "-0.16 -1.45 0.67", "from_the_nearest_atom_with_the_most_spin_Å": 3.2, "neighbours": "8 O at 2.18 to 2.39 Å", "spin_on_each_atom": {"HSE06": 0.0, "DD-PBE0": 0.0, "r²SCAN": 0.0, "PBEsol": 0.001}, "isotropic_a_MHz": {"HSE06": -0.97, "DD-PBE0": -0.95, "r²SCAN": -1.06, "PBEsol": -1.5}, "axial_b_MHz": {"HSE06": -0.14, "DD-PBE0": -0.14, "r²SCAN": -0.14, "PBEsol": -0.15}, "principal_values_in_HSE06_MHz": [-1.25, -0.89, -0.78], "axis_of_b_in_HSE06": "0.08 0.96 -0.28"}, {"nucleus": "¹⁷O", "count": 1, "place_Å": "-2.29 1.82 -0.50", "from_the_nearest_atom_with_the_most_spin_Å": 2.48, "neighbours": "1 Si at 1.60 Å and 1 Hf at 2.13 Å", "spin_on_each_atom": {"HSE06": 0.056, "DD-PBE0": 0.056, "r²SCAN": 0.055, "PBEsol": 0.059}, "spin_in_its_sphere_in_HSE06": {"s": 0.008, "p": 0.031}, "isotropic_a_MHz": {"HSE06": -76.0, "DD-PBE0": -76.3, "r²SCAN": -81.2, "PBEsol": -73.5}, "core's_part_of_a_in_HSE06_MHz": 3.92, "axial_b_MHz": {"HSE06": -6.37, "DD-PBE0": -6.38, "r²SCAN": -6.43, "PBEsol": -6.56}, "principal_values_in_HSE06_MHz": [-88.7, -69.7, -69.5], "axis_of_b_in_HSE06": "1.00 0.02 -0.04", "quadrupole_coupling_eQVzz/h_MHz": {"HSE06": -2.55, "DD-PBE0": -2.57, "r²SCAN": -2.42, "PBEsol": -2.31}, "η_in_HSE06": 0.87}, {"nucleus": "¹⁷O", "count": 1, "place_Å": "1.87 1.74 -0.47", "from_the_nearest_atom_with_the_most_spin_Å": 1.75, "neighbours": "2 Si at 1.65 to 1.75 Å and 1 Hf at 2.31 Å", "spin_on_each_atom": {"HSE06": 0.047, "DD-PBE0": 0.047, "r²SCAN": 0.045, "PBEsol": 0.048}, "spin_in_its_sphere_in_HSE06": {"s": 0.008, "p": 0.032}, "isotropic_a_MHz": {"HSE06": -73.6, "DD-PBE0": -73.8, "r²SCAN": -73.8, "PBEsol": -72.9}, "core's_part_of_a_in_HSE06_MHz": 4.51, "axial_b_MHz": {"HSE06": -7.36, "DD-PBE0": -7.38, "r²SCAN": -7.21, "PBEsol": -7.06}, "principal_values_in_HSE06_MHz": [-88.4, -66.4, -66.2], "axis_of_b_in_HSE06": "0.97 -0.24 0.06", "quadrupole_coupling_eQVzz/h_MHz": {"HSE06": -4.89, "DD-PBE0": -4.89, "r²SCAN": -4.72, "PBEsol": -4.56}, "η_in_HSE06": 0.67}, {"nucleus": "¹⁷O", "count": 1, "place_Å": "-0.03 -0.12 -1.31", "from_the_nearest_atom_with_the_most_spin_Å": 1.7, "neighbours": "2 Si at 1.65 to 1.70 Å and 1 Y at 2.39 Å", "spin_on_each_atom": {"HSE06": 0.044, "DD-PBE0": 0.044, "r²SCAN": 0.042, "PBEsol": 0.045}, "spin_in_its_sphere_in_HSE06": {"s": 0.007, "p": 0.031}, "isotropic_a_MHz": {"HSE06": -64.3, "DD-PBE0": -64.3, "r²SCAN": -64.1, "PBEsol": -64.5}, "core's_part_of_a_in_HSE06_MHz": 4.5, "axial_b_MHz": {"HSE06": -7.22, "DD-PBE0": -7.24, "r²SCAN": -7.06, "PBEsol": -6.99}, "principal_values_in_HSE06_MHz": [-78.7, -57.4, -56.8], "axis_of_b_in_HSE06": "-0.17 0.98 -0.08", "quadrupole_coupling_eQVzz/h_MHz": {"HSE06": -5.81, "DD-PBE0": -5.81, "r²SCAN": -5.62, "PBEsol": -5.43}, "η_in_HSE06": 0.17}, {"nucleus": "¹⁷O", "count": 1, "place_Å": "-0.13 4.10 -1.22", "from_the_nearest_atom_with_the_most_spin_Å": 2.72, "neighbours": "1 Si at 1.59 Å and 1 Hf at 2.08 Å", "spin_on_each_atom": {"HSE06": 0.053, "DD-PBE0": 0.053, "r²SCAN": 0.053, "PBEsol": 0.057}, "spin_in_its_sphere_in_HSE06": {"s": 0.007, "p": 0.025}, "isotropic_a_MHz": {"HSE06": -63.6, "DD-PBE0": -64.0, "r²SCAN": -69.0, "PBEsol": -62.3}, "core's_part_of_a_in_HSE06_MHz": 3.18, "axial_b_MHz": {"HSE06": -5.27, "DD-PBE0": -5.29, "r²SCAN": -5.42, "PBEsol": -5.59}, "principal_values_in_HSE06_MHz": [-74.2, -58.4, -58.4], "axis_of_b_in_HSE06": "-0.03 1.00 -0.05", "quadrupole_coupling_eQVzz/h_MHz": {"HSE06": -2.65, "DD-PBE0": -2.66, "r²SCAN": -2.53, "PBEsol": -2.39}, "η_in_HSE06": 0.31}, {"nucleus": "¹⁷O", "count": 1, "place_Å": "-0.07 0.85 0.96", "from_the_nearest_atom_with_the_most_spin_Å": 1.74, "neighbours": "2 Si at 1.65 to 1.74 Å and 1 Y at 2.32 Å", "spin_on_each_atom": {"HSE06": 0.043, "DD-PBE0": 0.043, "r²SCAN": 0.041, "PBEsol": 0.044}, "spin_in_its_sphere_in_HSE06": {"s": 0.003, "p": 0.032}, "isotropic_a_MHz": {"HSE06": -29.2, "DD-PBE0": -29.3, "r²SCAN": -29.9, "PBEsol": -28.0}, "core's_part_of_a_in_HSE06_MHz": 5.46, "axial_b_MHz": {"HSE06": -7.59, "DD-PBE0": -7.6, "r²SCAN": -7.34, "PBEsol": -7.24}, "principal_values_in_HSE06_MHz": [-44.4, -21.7, -21.5], "axis_of_b_in_HSE06": "0.17 -0.58 0.80", "quadrupole_coupling_eQVzz/h_MHz": {"HSE06": -4.4, "DD-PBE0": -4.41, "r²SCAN": -4.25, "PBEsol": -4.14}, "η_in_HSE06": 0.76}, {"nucleus": "¹⁷⁷Hf", "count": 1, "place_Å": "3.10 1.89 -2.41", "from_the_nearest_atom_with_the_most_spin_Å": 3.45, "neighbours": "8 O at 2.03 to 2.31 Å", "spin_on_each_atom": {"HSE06": 0.001, "DD-PBE0": 0.001, "r²SCAN": 0.001, "PBEsol": 0.002}, "spin_in_its_sphere_in_HSE06": {"d": 0.001}, "isotropic_a_MHz": {"HSE06": -1.66, "DD-PBE0": -1.69, "r²SCAN": -1.86, "PBEsol": -1.37}, "axial_b_MHz": {"HSE06": -0.04, "DD-PBE0": -0.04, "r²SCAN": -0.05, "PBEsol": -0.06}, "principal_values_in_HSE06_MHz": [-1.75, -1.66, -1.58]}], "agreement_between_methods": {"about": "Each is against HSE06. The overlap is 1 − Σ|s − s′|/Σ(|s| + |s′|) over all atoms, and is 1 where their spins are the same. The counts and the mean are over the shells above that have a principal value of 5 MHz or more in HSE06, and the mean is of the changes' sizes, in the principal value whose axis lies nearest to that of HSE06's largest. DD-PBE0 has nearly HSE06's share of exact exchange in this host, so their agreement is little test.", "DD-PBE0": {"overlap_of_the_atoms'_spins": 1.0, "shells_with_the_same_sign_of_a": "6 of 6", "same_strongest_shell": true, "mean_change_in_the_largest_principal_value_percent": 0}, "r²SCAN": {"overlap_of_the_atoms'_spins": 0.99, "shells_with_the_same_sign_of_a": "6 of 6", "same_strongest_shell": true, "mean_change_in_the_largest_principal_value_percent": 3}, "PBEsol": {"overlap_of_the_atoms'_spins": 0.96, "shells_with_the_same_sign_of_a": "6 of 6", "same_strongest_shell": true, "mean_change_in_the_largest_principal_value_percent": 2}}, "host_crystal": {"space_group": "I4_1/amd", "primitive_cell_Å": ["3.2906 3.2906 2.9854", "-3.2906 -3.2906 2.9854", "3.2906 -3.2906 -2.9854"], "supercell_matrix": [[3, 1, 1], [-1, 0, 2], [-2, -3, -2]], "nearest_image_Å": 13.7}, "run_times": ["a rough start in PBEsol or PBEsol+U, an HSE06 relaxation, and the couplings in HSE06 and then in the three other methods, in VASP (180 atoms): 10,440 s on 16 vCPUs (Intel Xeon)."]}